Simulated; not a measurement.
{"formula": "CoI2", "space_group": "P-3m1", "property": "a magnetic insulator's quasiparticle gap, and each spin's band edges", "method": {"name": "spin-polarised G₀W₀, starting from the crystal as relaxed in r²SCAN+U+rVV10 (U = 2.3 eV on Co)", "program": "VASP 6.6.1; our DFT code", "settings": {"start": "r²SCAN+U"}, "as_run": ["The shifts are those of like states in self-consistent r²SCAN+U, at the edges' k-points and others near them in energy. That run has a U of 4 eV, starts from the collinear filling of the d orbitals, and tries no other."], "by_quantity": ["band gap, least direct gap: G₀W₀ from r²SCAN+U", "band gap: G₀W₀ from r²SCAN+U with spin–orbit coupling"], "spin_orbit_shift_from": {"band gap": "r²SCAN+U"}, "in_general": "One step of many-body perturbation theory corrects each spin's band edges, in the ground state's magnetic order. Multiplets and phonons are left out, as is spin–orbit coupling unless named. Against 15 magnets' measured, mostly optical gaps, G₀W₀ from r²SCAN missed by 0.35 eV on average. From HSE06 it was near for Mn²⁺, and otherwise 0.8–1.8 eV too wide. In one more, nearly gapless in r²SCAN, both were far too narrow. VASP calculates every self-energy. Our own scripts extrapolate its results in mesh and basis, carry the basis's effect from state to state by a fit, interpolate between k-points, and add spin–orbit shifts from r²SCAN+U, or else PBEsol+U.", "caveats": ["In tests on several magnets, a second GW code with other pseudopotentials gave gaps up to 0.6 eV wider or narrower, which the stated numerical error doesn't cover."]}, "caution": "Some of these results are doubtful; see the notes after them.", "structure": {"cell": {"a": 4.039, "c": 6.642}, "sites": [["Co", "1a", 0, 0, 0], ["I", "2d", "1/3", "2/3", 0.2357]], "relaxed_in": "r²SCAN+U+rVV10 (U = 2.3 eV on Co)", "starting_structure": "a calculated one from the Materials Project"}, "values": {"band_gap_by_G₀W₀_from_r²SCAN+U_in_eV": 3.31, "least_direct_gap_within_one_spin_by_G₀W₀_from_r²SCAN+U_in_eV": 3.31, "splitting_of_the_conduction_edge_between_the_spins_by_G₀W₀_from_r²SCAN+U_in_eV": 0, "splitting_of_the_valence_edge_between_the_spins_by_G₀W₀_from_r²SCAN+U_in_eV": 0, "edges_in_opposite_spins_by_G₀W₀_from_r²SCAN+U": false, "band_gap_of_the_r²SCAN+U_run_from_which_G₀W₀_starts_in_eV": 2.05, "margin_from_the_conduction_edge_up_to_the_lowest_empty_d_level_by_G₀W₀_from_r²SCAN+U_in_eV": 0, "band_gap_by_G₀W₀_from_r²SCAN+U_with_spin–orbit_coupling_in_eV": 2.98, "splitting_of_the_conduction_edge_between_the_spins_by_G₀W₀_from_r²SCAN+U_with_spin–orbit_coupling_in_eV": 0, "margin_from_the_conduction_edge_up_to_the_lowest_empty_d_level_by_G₀W₀_from_r²SCAN+U_with_spin–orbit_coupling_in_eV": 0}, "notes_on_the_results": {"notes": ["G₀W₀ from r²SCAN+U, by VASP, on its structure and magnetic order from r²SCAN+U+rVV10, with the screening's full dependence on frequency and without spin–orbit coupling or phonons. The start has a U of 2.3 eV on Co, on which the result depends. G₀W₀'s self-energy takes that term's place.", "Band gap by G₀W₀: 3.31 eV, direct. That is in the zone of the magnetic cell, which is twice as large as the crystal's primitive cell and folds its bands. Other k-points, in another valley or along a flat band, lie so near an edge in energy that whether the gap is direct is too close to tell.", "By their charge within the atoms' spheres, the states at the top are 42% I p and 12% Co d, and those at the bottom 76% Co d. In these runs r²SCAN+U's own gap is 2.05 eV. The electrons' permittivity ε∞, in the RPA on r²SCAN+U's orbitals, is 5.1 on the finest mesh, and 5.8 on the one before. The quasiparticles' weights Z are 0.79 at the top and 0.66 at the bottom.", "Convergence: meshes of 8 and 18 k-points, with the screening and the empty bands cut off at 100 eV, put the two edge states 3.65 eV apart. Extrapolating the mesh changes that by +0.02 eV, and extrapolating the basis by −0.36 eV. These steps are numerical, and only their sum is G₀W₀'s gap. The basis's effect was found on a coarse mesh, with cutoffs of up to 320 eV, and carried to these states by a fit on their orbitals. The gap's numerical error is about ±0.10 eV, mostly from the basis.", "With spin–orbit coupling and the spins along c, the gap is 2.98 eV. The shifts are those of like states in self-consistent r²SCAN+U, at the edges' k-points and others near them in energy. That run has a U of 4 eV, starts from the collinear filling of the d orbitals, and tries no other."], "on_the_method": {"caveats": ["Its least direct gap is in the zone of its magnetic cell, which is larger than the crystal's primitive cell and folds its bands, so an indirect gap can appear direct.", "The gap's numerical error is about ±0.10 eV, mostly from the basis."], "uncertainty_of_the_calculation": {"band gap": "0.1 eV"}}}, "run_times": {"this_calculation": ["Our DFT code, r²SCAN+U+rVV10 single point with band energies (6 atoms, 225 k-points, bands at 3 k-points, spin-polarised): 38 s on 4 vCPUs (Intel Xeon)."]}}